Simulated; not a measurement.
{"series": "Dopants on 6.25% of the Sn sites of Zn₂SnO₄ (7.7×10²⁰ cm⁻³)", "what_changes": "the dopant", "about": "These values are gathered from the members' own records, and the series may have further members that aren't given here. A pair of members is compared in the methods that have both. The methods disagree on it if two put it in opposite orders, each by more than any stated margin, and it's otherwise too close to tell if one is within that margin. Signs are counted likewise. A percentage is null where the mean size is within the margin. Agreement between methods doesn't show that they're right.", "quantities": [{"quantity": "free electrons for each dopant, with holes negative", "methods_and_checks": ["Plane-wave PAW calculations in VASP 6.6.1 (our patched build) of ordered supercells with the undoped lattice, on r²SCAN's structures (with rVV10 in a layered host), with no spin–orbit coupling. Our own script unfolds their bands onto the host's."], "agreement": {"margin": 0.15, "all methods": {"on_each_pair's_order": {"agree": 23, "disagree": 0, "too_close_to_tell": 22}}, "LAK against TASK": {"on_each_pair's_order": {"agree": 23, "disagree": 0, "too_close_to_tell": 22}, "mean_difference": 0.038, "mean_absolute_difference_as_percent_of_the_mean_size": 15.8}, "r²SCAN against TASK": {"on_each_pair's_order": {"agree": 14, "disagree": 0, "too_close_to_tell": 22}, "mean_difference": 0.0, "mean_absolute_difference_as_percent_of_the_mean_size": 0.0}}}, {"quantity": "the gap between the cell's own filled and empty bands, at the undoped lattice, in eV", "methods_and_checks": ["Plane-wave PAW calculations in VASP 6.6.1 (our patched build) of ordered supercells with the undoped lattice, on r²SCAN's structures (with rVV10 in a layered host), with no spin–orbit coupling. Our own script unfolds their bands onto the host's. It's over the k-points that were run, and counts the dopant's own bands. It's negative where they overlap, and isn't given where the carriers are clearly free or a band is partly filled."], "agreement": {"margin": 0.01, "all methods": {"on_each_pair's_order": {"agree": 15, "disagree": 3, "too_close_to_tell": 3}}, "TASK against r²SCAN": {"on_each_pair's_order": {"agree": 15, "disagree": 3, "too_close_to_tell": 3}, "mean_difference": 0.762, "mean_absolute_difference_as_percent_of_the_mean_size": 43.0}, "LAK against r²SCAN": {"on_each_pair's_order": {"agree": 17, "disagree": 1, "too_close_to_tell": 3}, "mean_difference": 0.264, "mean_absolute_difference_as_percent_of_the_mean_size": 14.9}}}, {"quantity": "the change in the gap between the host's band edges, at the undoped lattice, in eV", "methods_and_checks": ["Plane-wave PAW calculations in VASP 6.6.1 (our patched build) of ordered supercells with the undoped lattice, on r²SCAN's structures (with rVV10 in a layered host), with no spin–orbit coupling. Our own script unfolds their bands onto the host's. None of these functionals has the carriers' dynamical screening, which narrows a real doped crystal's gap, and only the hybrid has part of their exchange. The gap's narrowing by carriers missed our check: for Si in β-Ga₂O₃ and Zn in GaAs, HSE06 gave only about 12% of that inferred from measurements, and the meta-GGAs about 5%. It missed our check on the differences between one host's dopants. The array's shape matters. For 147 dopants in two shapes of cell, scaled to one concentration, r²SCAN's change of gap differed by a median of 0.012 eV (28% of it), and for one in ten by over 0.04 eV, or more than its own size. The edges are the host's own, at 0.56 of the way from Γ to Z and at Γ, and each is the mean of any states that the dopant splits, at one k-point of the cell. Its own states, a split-off one or another valley may lie further into the gap."], "agreement": {"margin": 0.01, "all methods": {"on_each_pair's_order": {"agree": 33, "disagree": 0, "too_close_to_tell": 12}}, "LAK against TASK": {"on_each_pair's_order": {"agree": 33, "disagree": 0, "too_close_to_tell": 12}, "mean_difference": -0.0007, "mean_absolute_difference_as_percent_of_the_mean_size": 16.4}, "r²SCAN against TASK": {"on_each_pair's_order": {"agree": 28, "disagree": 0, "too_close_to_tell": 8}, "mean_difference": 0.00244, "mean_absolute_difference_as_percent_of_the_mean_size": 14.0}}}, {"quantity": "the change in the gap once the lattice is free, in eV", "methods_and_checks": ["Plane-wave PAW calculations in VASP 6.6.1 (our patched build) of ordered supercells with the undoped lattice, on r²SCAN's structures (with rVV10 in a layered host), with no spin–orbit coupling. Our own script unfolds their bands onto the host's. None of these functionals has the carriers' dynamical screening, which narrows a real doped crystal's gap, and only the hybrid has part of their exchange. The gap's narrowing by carriers missed our check: for Si in β-Ga₂O₃ and Zn in GaAs, HSE06 gave only about 12% of that inferred from measurements, and the meta-GGAs about 5%. It missed our check on the differences between one host's dopants. The array's shape matters. For 147 dopants in two shapes of cell, scaled to one concentration, r²SCAN's change of gap differed by a median of 0.012 eV (28% of it), and for one in ten by over 0.04 eV, or more than its own size. The edges are the host's own, at 0.56 of the way from Γ to Z and at Γ, and each is the mean of any states that the dopant splits, at one k-point of the cell. Its own states, a split-off one or another valley may lie further into the gap. To that is added the undoped host's change of gap, in r²SCAN, under the strain that would free the doped cell."], "agreement": {"margin": 0.01, "all methods": {"on_each_pair's_order": {"agree": 35, "disagree": 1, "too_close_to_tell": 9}}, "LAK against TASK": {"on_each_pair's_order": {"agree": 35, "disagree": 1, "too_close_to_tell": 9}, "mean_difference": -0.0008, "mean_absolute_difference_as_percent_of_the_mean_size": 15.9}, "r²SCAN against TASK": {"on_each_pair's_order": {"agree": 31, "disagree": 1, "too_close_to_tell": 4}, "mean_difference": 0.00244, "mean_absolute_difference_as_percent_of_the_mean_size": 13.0}}}, {"quantity": "the lattice's mean linear strain over the dopants' density, in Å³"}, {"quantity": "the scattering potential for electrons, in eV Å³", "methods_and_checks": ["Plane-wave PAW calculations in VASP 6.6.1 (our patched build) of ordered supercells with the undoped lattice, on r²SCAN's structures (with rVV10 in a layered host), with no spin–orbit coupling. Our own script unfolds their bands onto the host's. The array folds host states near the conduction edge onto each other, and the dopant's self-consistent potential mixes them. The scattering potential is the root-mean-square matrix element between those that first become nearly level, about 1.11 eV from the edge and 0.63 Å⁻¹ apart, times the cell's volume. Where a second band is nearly level at the same wavevector, the mean includes the element with it too, which may be zero by symmetry. In the Born approximation the rate of scattering between them goes as its square. It isn't a mobility, and says nothing of scattering between other states. It's left out where the dopant mixes them strongly with further levels. It hasn't been checked against measurements."], "agreement": {"margin": 10.0, "all methods": {"on_each_pair's_order": {"agree": 25, "disagree": 1, "too_close_to_tell": 17}}, "TASK against LAK": {"on_each_pair's_order": {"agree": 21, "disagree": 1, "too_close_to_tell": 14}, "mean_difference": 15.4, "mean_absolute_difference_as_percent_of_the_mean_size": 34.5}, "r²SCAN against LAK": {"on_each_pair's_order": {"agree": 21, "disagree": 0, "too_close_to_tell": 7}, "mean_difference": 0.125, "mean_absolute_difference_as_percent_of_the_mean_size": 1.3}}}, {"quantity": "the Fermi level's depth into the conduction band, in eV", "methods_and_checks": ["Plane-wave PAW calculations in VASP 6.6.1 (our patched build) of ordered supercells with the undoped lattice, on r²SCAN's structures (with rVV10 in a layered host), with no spin–orbit coupling. Our own script unfolds their bands onto the host's. The rise of the absorption edge, or of the Fermi level over the valence edge, missed our check: for 10 donors in oxides and GaN, HSE06's was always above the measured one, by a median of 0.24 eV, or 82%, and the meta-GGAs' by 0.23 to 0.29 eV. It had the right order in 39 of the 41 pairs of one lab's samples that differ by over 0.05 eV. Between two shapes of cell, for 120 donors and acceptors in r²SCAN, the dopant's effect on the Fermi level differed by a median of 0.006 eV (2% of its depth), and for one in ten by over 0.04 eV (9%). Its effect on the mass differed by under 4% of the mass for nine in ten."], "agreement": {"margin": 0.03, "all methods": {"on_each_pair's_order": {"agree": 2, "disagree": 0, "too_close_to_tell": 1}}, "LAK against TASK": {"on_each_pair's_order": {"agree": 2, "disagree": 0, "too_close_to_tell": 1}, "mean_difference": 0.133, "mean_absolute_difference_as_percent_of_the_mean_size": 17.6}, "r²SCAN against TASK": {"on_each_pair's_order": {"agree": 0, "disagree": 0, "too_close_to_tell": 1}, "mean_difference": 0.0845, "mean_absolute_difference_as_percent_of_the_mean_size": 9.8}}}, {"quantity": "the electrons' optical mass, in free electron masses", "methods_and_checks": ["Plane-wave PAW calculations in VASP 6.6.1 (our patched build) of ordered supercells with the undoped lattice, on r²SCAN's structures (with rVV10 in a layered host), with no spin–orbit coupling. Our own script unfolds their bands onto the host's. The masses missed our check against measured plasma energies: for 10 pairs of host and dopant, HSE06's median error was 32%, and the meta-GGAs' 19 to 34%. In HSE06, Mo in In₂O₃ got no mass, and counts as a miss. P in Ge was within 1%, Sn in In₂O₃ about 10% too light, C in GaAs 45% too heavy, and Nb in SrTiO₃ 65% too light. Two labs' masses for Al in ZnO themselves differ by a factor of 1.8. Between two shapes of cell, for 120 donors and acceptors in r²SCAN, the dopant's effect on the Fermi level differed by a median of 0.006 eV (2% of its depth), and for one in ten by over 0.04 eV (9%). Its effect on the mass differed by under 4% of the mass for nine in ten."], "agreement": {"margin": 0.03, "all methods": {"on_each_pair's_order": {"agree": 0, "disagree": 0, "too_close_to_tell": 1}}, "r²SCAN against LAK": {"on_each_pair's_order": {"agree": 0, "disagree": 0, "too_close_to_tell": 1}, "mean_difference": -0.0005, "mean_absolute_difference_as_percent_of_the_mean_size": 0.1}, "TASK against LAK": {"on_each_pair's_order": {"agree": 0, "disagree": 0, "too_close_to_tell": 1}, "mean_difference": 0.0195, "mean_absolute_difference_as_percent_of_the_mean_size": 4.8}}}, {"quantity": "the electrons' optical mass over that of the undoped host's rigid bands with as many, less one, in %", "methods_and_checks": ["Plane-wave PAW calculations in VASP 6.6.1 (our patched build) of ordered supercells with the undoped lattice, on r²SCAN's structures (with rVV10 in a layered host), with no spin–orbit coupling. Our own script unfolds their bands onto the host's. Between two shapes of cell, for 120 donors and acceptors in r²SCAN, the dopant's effect on the Fermi level differed by a median of 0.006 eV (2% of its depth), and for one in ten by over 0.04 eV (9%). Its effect on the mass differed by under 4% of the mass for nine in ten."], "agreement": {"margin": 8.0, "all methods": {"on_each_pair's_order": {"agree": 0, "disagree": 0, "too_close_to_tell": 1}}, "r²SCAN against LAK": {"on_each_pair's_order": {"agree": 0, "disagree": 0, "too_close_to_tell": 1}, "mean_difference": 0.0, "mean_absolute_difference_as_percent_of_the_mean_size": null}, "TASK against LAK": {"on_each_pair's_order": {"agree": 0, "disagree": 0, "too_close_to_tell": 1}, "mean_difference": 0.5, "mean_absolute_difference_as_percent_of_the_mean_size": null}}}, {"quantity": "the rise of the vertical absorption edge with electrons, at the undoped lattice, in eV", "methods_and_checks": ["Plane-wave PAW calculations in VASP 6.6.1 (our patched build) of ordered supercells with the undoped lattice, on r²SCAN's structures (with rVV10 in a layered host), with no spin–orbit coupling. Our own script unfolds their bands onto the host's. None of these functionals has the carriers' dynamical screening, which narrows a real doped crystal's gap, and only the hybrid has part of their exchange. The rise of the absorption edge, or of the Fermi level over the valence edge, missed our check: for 10 donors in oxides and GaN, HSE06's was always above the measured one, by a median of 0.24 eV, or 82%, and the meta-GGAs' by 0.23 to 0.29 eV. It had the right order in 39 of the 41 pairs of one lab's samples that differ by over 0.05 eV."], "agreement": {"margin": 0.03, "all methods": {"on_each_pair's_order": {"agree": 2, "disagree": 0, "too_close_to_tell": 1}}, "LAK against TASK": {"on_each_pair's_order": {"agree": 2, "disagree": 0, "too_close_to_tell": 1}, "mean_difference": 0.151, "mean_absolute_difference_as_percent_of_the_mean_size": 20.0}, "r²SCAN against TASK": {"on_each_pair's_order": {"agree": 1, "disagree": 0}, "mean_difference": 0.112, "mean_absolute_difference_as_percent_of_the_mean_size": 13.4}}}]}